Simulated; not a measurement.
{"series": "β-hydride elimination, as the reaction changes (crystal: Si; face: (001)-2×1; cover of the other sites: H; site: the two atoms of one dimer; other atom's group: H; top layers: with its top layer of Ge)", "what_changes": "the reaction", "about": "These values are gathered from the members' own records, and the series may have further members that aren't given here. A pair of members is compared in the methods that have both. The methods disagree on it if two put it in opposite orders, each by more than any stated margin, and it's otherwise too close to tell if one is within that margin. Signs are counted likewise. A percentage is null where the mean size is within the margin. Agreement between methods doesn't show that they're right.", "quantities": [{"quantity": "the barrier from the lowest earlier minimum on the surface to the saddle, in eV", "methods_and_checks": [{"for": ["AsHC(CH₃)₃* → AsH₂* + CH₂C(CH₃)₂(g), at the two atoms of one dimer (Ge–AsHC(CH₃)₃ and Ge–H)", "PHC(CH₃)₃* → PH₂* + CH₂C(CH₃)₂(g), at the two atoms of one dimer (Ge–PHC(CH₃)₃ and Ge–H)"], "about": "Plane-wave PAW DFT on slabs in the DFT code, with no zero-point terms. A learned potential proposed the structures, r²SCAN+rVV10 converged them, and any other method is a single point on those. Too few measurements were found to check this sort of step. Against 2 barriers to ethylene's leaving from ethyl groups on Si(001), with and without Ge, with zero-point terms added and the lowest of our mechanisms for each, r²SCAN+rVV10 was off by 0.06 eV on average (3% of their mean size), and too high in 1. On the same structures the error was 0.17 eV (9%) in HSE06-D3(BJ), 0.16 eV (8%) in rev-vdW-DF2, 0.59 eV (31%) in RPBE. Both references rest on desorption peaks with an assumed prefactor, and are uncertain by about 15%. RPBE has no dispersion term, so can put a state that dispersion binds, as it does a large adsorbed molecule, far too high. The methods' agreement is therefore also counted without it. A value “on a cluster” is a hybrid's on the slab, corrected to the named method on a cluster that is cut from it, and so isn't independent of that hybrid's."}, {"for": ["C(CH₃)₃* → H* + CH₂C(CH₃)₂(g), at the two atoms of one dimer (Ge–C(CH₃)₃ and Ge–H)", "C₂H₅* → H* + C₂H₄(g), at the two atoms of one dimer (Ge–C₂H₅ and Ge–H)"], "about": "Plane-wave PAW DFT on slabs in the DFT code, with no zero-point terms. A learned potential proposed the structures, r²SCAN+rVV10 converged them, and any other method is a single point on those. Too few measurements were found to check this sort of step. Against 2 barriers to ethylene's leaving from ethyl groups on Si(001), with and without Ge, with zero-point terms added and the lowest of our mechanisms for each, r²SCAN+rVV10 was off by 0.06 eV on average (3% of their mean size), and too high in 1. On the same structures the error was 0.17 eV (9%) in HSE06-D3(BJ), 0.16 eV (8%) in rev-vdW-DF2, 0.59 eV (31%) in RPBE. Both references rest on desorption peaks with an assumed prefactor, and are uncertain by about 15%. RPBE has no dispersion term, so can put a state that dispersion binds, as it does a large adsorbed molecule, far too high. The methods' agreement is therefore also counted without it."}], "members": [{"member": "AsHC(CH₃)₃* → AsH₂* + CH₂C(CH₃)₂(g), at the two atoms of one dimer (Ge–AsHC(CH₃)₃ and Ge–H)", "note": "Its own record lists a doubt.", "r²SCAN+rVV10": 2.21, "HSE06-D3(BJ)": 2.42, "rev-vdW-DF2": 2.07, "RPBE": 1.78, "ωB97M-V": 2.74}, {"member": "C(CH₃)₃* → H* + CH₂C(CH₃)₂(g), at the two atoms of one dimer (Ge–C(CH₃)₃ and Ge–H)", "note": "No path was found."}, {"member": "C₂H₅* → H* + C₂H₄(g), at the two atoms of one dimer (Ge–C₂H₅ and Ge–H)", "note": "No path was found."}, {"member": "PHC(CH₃)₃* → PH₂* + CH₂C(CH₃)₂(g), at the two atoms of one dimer (Ge–PHC(CH₃)₃ and Ge–H)", "note": "Its own record lists a doubt.", "r²SCAN+rVV10": 2.64, "CCSD(T) on a cluster": 3.08, "HSE06-D3(BJ)": 2.8, "rev-vdW-DF2": 2.4, "RPBE": 2.02, "ωB97M-V": 3.23}], "agreement": {"margin": 0.03, "all methods but RPBE and CCSD(T) on a cluster": {"on_each_member's_sign": {"agree": 2, "disagree": 0}, "on_each_pair's_order": {"agree": 1, "disagree": 0}}, "all methods": {"on_each_member's_sign": {"agree": 2, "disagree": 0}, "on_each_pair's_order": {"agree": 1, "disagree": 0}}, "HSE06-D3(BJ) against r²SCAN+rVV10": {"on_each_member's_sign": {"agree": 2, "disagree": 0}, "on_each_pair's_order": {"agree": 1, "disagree": 0}, "mean_difference": 0.185, "mean_absolute_difference_as_percent_of_the_mean_size": 7.6, "mean_absolute_difference_in_changes_between_members_as_percent_of_their_mean_size": 11.6}, "rev-vdW-DF2 against r²SCAN+rVV10": {"on_each_member's_sign": {"agree": 2, "disagree": 0}, "on_each_pair's_order": {"agree": 1, "disagree": 0}, "mean_difference": -0.19, "mean_absolute_difference_as_percent_of_the_mean_size": 7.8, "mean_absolute_difference_in_changes_between_members_as_percent_of_their_mean_size": 23.3}, "ωB97M-V against r²SCAN+rVV10": {"on_each_member's_sign": {"agree": 2, "disagree": 0}, "on_each_pair's_order": {"agree": 1, "disagree": 0}, "mean_difference": 0.56, "mean_absolute_difference_as_percent_of_the_mean_size": 23.1, "mean_absolute_difference_in_changes_between_members_as_percent_of_their_mean_size": 14.0}, "RPBE against r²SCAN+rVV10": {"on_each_member's_sign": {"agree": 2, "disagree": 0}, "on_each_pair's_order": {"agree": 1, "disagree": 0}, "mean_difference": -0.525, "mean_absolute_difference_as_percent_of_the_mean_size": 21.6, "mean_absolute_difference_in_changes_between_members_as_percent_of_their_mean_size": 44.2}}}, {"quantity": "the largest rise on the whole way from the reactants to the products, any desorption included, in eV", "methods_and_checks": [{"for": ["AsHC(CH₃)₃* → AsH₂* + CH₂C(CH₃)₂(g), at the two atoms of one dimer (Ge–AsHC(CH₃)₃ and Ge–H)", "PHC(CH₃)₃* → PH₂* + CH₂C(CH₃)₂(g), at the two atoms of one dimer (Ge–PHC(CH₃)₃ and Ge–H)"], "about": "Plane-wave PAW DFT on slabs in the DFT code, with no zero-point terms. A learned potential proposed the structures, r²SCAN+rVV10 converged them, and any other method is a single point on those. Too few measurements were found to check this sort of step. Against 2 barriers to ethylene's leaving from ethyl groups on Si(001), with and without Ge, with zero-point terms added and the lowest of our mechanisms for each, r²SCAN+rVV10 was off by 0.06 eV on average (3% of their mean size), and too high in 1. On the same structures the error was 0.17 eV (9%) in HSE06-D3(BJ), 0.16 eV (8%) in rev-vdW-DF2, 0.59 eV (31%) in RPBE. Both references rest on desorption peaks with an assumed prefactor, and are uncertain by about 15%. RPBE has no dispersion term, so can put a state that dispersion binds, as it does a large adsorbed molecule, far too high. The methods' agreement is therefore also counted without it. A value “on a cluster” is a hybrid's on the slab, corrected to the named method on a cluster that is cut from it, and so isn't independent of that hybrid's."}, {"for": ["C(CH₃)₃* → H* + CH₂C(CH₃)₂(g), at the two atoms of one dimer (Ge–C(CH₃)₃ and Ge–H)", "C₂H₅* → H* + C₂H₄(g), at the two atoms of one dimer (Ge–C₂H₅ and Ge–H)"], "about": "Plane-wave PAW DFT on slabs in the DFT code, with no zero-point terms. A learned potential proposed the structures, r²SCAN+rVV10 converged them, and any other method is a single point on those. Too few measurements were found to check this sort of step. Against 2 barriers to ethylene's leaving from ethyl groups on Si(001), with and without Ge, with zero-point terms added and the lowest of our mechanisms for each, r²SCAN+rVV10 was off by 0.06 eV on average (3% of their mean size), and too high in 1. On the same structures the error was 0.17 eV (9%) in HSE06-D3(BJ), 0.16 eV (8%) in rev-vdW-DF2, 0.59 eV (31%) in RPBE. Both references rest on desorption peaks with an assumed prefactor, and are uncertain by about 15%. RPBE has no dispersion term, so can put a state that dispersion binds, as it does a large adsorbed molecule, far too high. The methods' agreement is therefore also counted without it."}], "members": [{"member": "AsHC(CH₃)₃* → AsH₂* + CH₂C(CH₃)₂(g), at the two atoms of one dimer (Ge–AsHC(CH₃)₃ and Ge–H)", "note": "Its own record lists a doubt.", "r²SCAN+rVV10": 2.21, "HSE06-D3(BJ)": 2.42, "rev-vdW-DF2": 2.07, "RPBE": 1.78, "ωB97M-V": 2.74}, {"member": "C(CH₃)₃* → H* + CH₂C(CH₃)₂(g), at the two atoms of one dimer (Ge–C(CH₃)₃ and Ge–H)", "note": "No path was found."}, {"member": "C₂H₅* → H* + C₂H₄(g), at the two atoms of one dimer (Ge–C₂H₅ and Ge–H)", "note": "No path was found."}, {"member": "PHC(CH₃)₃* → PH₂* + CH₂C(CH₃)₂(g), at the two atoms of one dimer (Ge–PHC(CH₃)₃ and Ge–H)", "note": "Its own record lists a doubt.", "r²SCAN+rVV10": 2.64, "CCSD(T) on a cluster": 3.08, "HSE06-D3(BJ)": 2.8, "rev-vdW-DF2": 2.4, "RPBE": 2.02, "ωB97M-V": 3.23}], "agreement": {"margin": 0.03, "all methods but RPBE and CCSD(T) on a cluster": {"on_each_member's_sign": {"agree": 2, "disagree": 0}, "on_each_pair's_order": {"agree": 1, "disagree": 0}}, "all methods": {"on_each_member's_sign": {"agree": 2, "disagree": 0}, "on_each_pair's_order": {"agree": 1, "disagree": 0}}, "HSE06-D3(BJ) against r²SCAN+rVV10": {"on_each_member's_sign": {"agree": 2, "disagree": 0}, "on_each_pair's_order": {"agree": 1, "disagree": 0}, "mean_difference": 0.185, "mean_absolute_difference_as_percent_of_the_mean_size": 7.6, "mean_absolute_difference_in_changes_between_members_as_percent_of_their_mean_size": 11.6}, "rev-vdW-DF2 against r²SCAN+rVV10": {"on_each_member's_sign": {"agree": 2, "disagree": 0}, "on_each_pair's_order": {"agree": 1, "disagree": 0}, "mean_difference": -0.19, "mean_absolute_difference_as_percent_of_the_mean_size": 7.8, "mean_absolute_difference_in_changes_between_members_as_percent_of_their_mean_size": 23.3}, "ωB97M-V against r²SCAN+rVV10": {"on_each_member's_sign": {"agree": 2, "disagree": 0}, "on_each_pair's_order": {"agree": 1, "disagree": 0}, "mean_difference": 0.56, "mean_absolute_difference_as_percent_of_the_mean_size": 23.1, "mean_absolute_difference_in_changes_between_members_as_percent_of_their_mean_size": 14.0}, "RPBE against r²SCAN+rVV10": {"on_each_member's_sign": {"agree": 2, "disagree": 0}, "on_each_pair's_order": {"agree": 1, "disagree": 0}, "mean_difference": -0.525, "mean_absolute_difference_as_percent_of_the_mean_size": 21.6, "mean_absolute_difference_in_changes_between_members_as_percent_of_their_mean_size": 44.2}}}, {"quantity": "the reaction energy, in eV", "methods_and_checks": [{"for": ["AsHC(CH₃)₃* → AsH₂* + CH₂C(CH₃)₂(g), at the two atoms of one dimer (Ge–AsHC(CH₃)₃ and Ge–H)", "PHC(CH₃)₃* → PH₂* + CH₂C(CH₃)₂(g), at the two atoms of one dimer (Ge–PHC(CH₃)₃ and Ge–H)"], "about": "Plane-wave PAW DFT on slabs in the DFT code, with no zero-point terms. A learned potential proposed the structures, r²SCAN+rVV10 converged them, and any other method is a single point on those. Too few measurements were found to check this sort of step. Against 2 barriers to ethylene's leaving from ethyl groups on Si(001), with and without Ge, with zero-point terms added and the lowest of our mechanisms for each, r²SCAN+rVV10 was off by 0.06 eV on average (3% of their mean size), and too high in 1. On the same structures the error was 0.17 eV (9%) in HSE06-D3(BJ), 0.16 eV (8%) in rev-vdW-DF2, 0.59 eV (31%) in RPBE. Both references rest on desorption peaks with an assumed prefactor, and are uncertain by about 15%. RPBE has no dispersion term, so can put a state that dispersion binds, as it does a large adsorbed molecule, far too high. The methods' agreement is therefore also counted without it. A value “on a cluster” is a hybrid's on the slab, corrected to the named method on a cluster that is cut from it, and so isn't independent of that hybrid's."}, {"for": ["C(CH₃)₃* → H* + CH₂C(CH₃)₂(g), at the two atoms of one dimer (Ge–C(CH₃)₃ and Ge–H)", "C₂H₅* → H* + C₂H₄(g), at the two atoms of one dimer (Ge–C₂H₅ and Ge–H)"], "about": "Plane-wave PAW DFT on slabs in the DFT code, with no zero-point terms. A learned potential proposed the structures, r²SCAN+rVV10 converged them, and any other method is a single point on those. Too few measurements were found to check this sort of step. Against 2 barriers to ethylene's leaving from ethyl groups on Si(001), with and without Ge, with zero-point terms added and the lowest of our mechanisms for each, r²SCAN+rVV10 was off by 0.06 eV on average (3% of their mean size), and too high in 1. On the same structures the error was 0.17 eV (9%) in HSE06-D3(BJ), 0.16 eV (8%) in rev-vdW-DF2, 0.59 eV (31%) in RPBE. Both references rest on desorption peaks with an assumed prefactor, and are uncertain by about 15%. RPBE has no dispersion term, so can put a state that dispersion binds, as it does a large adsorbed molecule, far too high. The methods' agreement is therefore also counted without it."}], "members": [{"member": "AsHC(CH₃)₃* → AsH₂* + CH₂C(CH₃)₂(g), at the two atoms of one dimer (Ge–AsHC(CH₃)₃ and Ge–H)", "note": "Its own record lists a doubt.", "r²SCAN+rVV10": 1.17, "CCSD(T) on a cluster": 1.19, "HSE06-D3(BJ)": 1.24, "rev-vdW-DF2": 1.08, "RPBE": 0.41, "ωB97M-V": 1.17}, {"member": "C(CH₃)₃* → H* + CH₂C(CH₃)₂(g), at the two atoms of one dimer (Ge–C(CH₃)₃ and Ge–H)", "r²SCAN+rVV10": 1.29, "HSE06-D3(BJ)": 1.41, "rev-vdW-DF2": 1.19, "RPBE": 0.31, "ωB97M-V": 1.34}, {"member": "C₂H₅* → H* + C₂H₄(g), at the two atoms of one dimer (Ge–C₂H₅ and Ge–H)", "r²SCAN+rVV10": 1.54, "HSE06-D3(BJ)": 1.64, "rev-vdW-DF2": 1.4, "RPBE": 0.93, "ωB97M-V": 1.5}, {"member": "PHC(CH₃)₃* → PH₂* + CH₂C(CH₃)₂(g), at the two atoms of one dimer (Ge–PHC(CH₃)₃ and Ge–H)", "note": "Its own record lists a doubt.", "r²SCAN+rVV10": 1.16, "CCSD(T) on a cluster": 1.2, "HSE06-D3(BJ)": 1.23, "rev-vdW-DF2": 1.05, "RPBE": 0.18, "ωB97M-V": 1.2}], "agreement": {"margin": 0.03, "all methods but CCSD(T) on a cluster and RPBE": {"on_each_member's_sign": {"agree": 4, "disagree": 0}, "on_each_pair's_order": {"agree": 5, "disagree": 0, "too_close_to_tell": 1}}, "all methods": {"on_each_member's_sign": {"agree": 4, "disagree": 0}, "on_each_pair's_order": {"agree": 4, "disagree": 1, "too_close_to_tell": 1}}, "HSE06-D3(BJ) against r²SCAN+rVV10": {"on_each_member's_sign": {"agree": 4, "disagree": 0}, "on_each_pair's_order": {"agree": 5, "disagree": 0, "too_close_to_tell": 1}, "mean_difference": 0.09, "mean_absolute_difference_as_percent_of_the_mean_size": 7.0, "mean_absolute_difference_in_changes_between_members_as_percent_of_their_mean_size": 14.3}, "rev-vdW-DF2 against r²SCAN+rVV10": {"on_each_member's_sign": {"agree": 4, "disagree": 0}, "on_each_pair's_order": {"agree": 5, "disagree": 0, "too_close_to_tell": 1}, "mean_difference": -0.11, "mean_absolute_difference_as_percent_of_the_mean_size": 8.5, "mean_absolute_difference_in_changes_between_members_as_percent_of_their_mean_size": 12.7}, "ωB97M-V against r²SCAN+rVV10": {"on_each_member's_sign": {"agree": 4, "disagree": 0}, "on_each_pair's_order": {"agree": 5, "disagree": 0, "too_close_to_tell": 1}, "mean_difference": 0.0125, "mean_absolute_difference_as_percent_of_the_mean_size": 2.5, "mean_absolute_difference_in_changes_between_members_as_percent_of_their_mean_size": 24.6}, "RPBE against r²SCAN+rVV10": {"on_each_member's_sign": {"agree": 4, "disagree": 0}, "on_each_pair's_order": {"agree": 4, "disagree": 1, "too_close_to_tell": 1}, "mean_difference": -0.833, "mean_absolute_difference_as_percent_of_the_mean_size": 64.5, "mean_absolute_difference_in_changes_between_members_as_percent_of_their_mean_size": 105.6}, "CCSD(T) on a cluster against r²SCAN+rVV10": {"on_each_member's_sign": {"agree": 2, "disagree": 0}, "on_each_pair's_order": {"agree": 0, "disagree": 0, "too_close_to_tell": 1}, "mean_difference": 0.03, "mean_absolute_difference_as_percent_of_the_mean_size": 2.6, "mean_absolute_difference_in_changes_between_members_as_percent_of_their_mean_size": null}}}]}